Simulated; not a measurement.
{"formula": "ThAs", "space_group": "Fm-3m", "property": "surface energy and work function", "of": {"face": "(1 1 0)", "termination": "ThAs, with ThAs at 2.12 Å beneath it as cut"}, "method": {"name": "r²SCAN+rVV10 on a slab", "program": "dft", "known_error": "In our r²SCAN tests, work functions were 0.2 eV too low on average and up to 0.7 (37 faces of 16 crystals), and five elements' mean surface energies within 21% of measurement; compounds' are untested."}, "notes": ["The surface stress is rough: in our test on one face of a metal, it went from 0.8 to 1.9 N/m with the mesh and the thickness.", "The cut breaks 15.8 Th–As (3.00 Å) bonds per nm², for the two new faces together.", "The slab is bare and stoichiometric. A learned potential (PET-OMat) chose its cut and starting positions, from which r²SCAN+rVV10 relaxed it. A reconstruction may have been missed, and no other thickness was tried.", "The values leave out spin–orbit coupling."], "structure": {"cell": {"a": 5.992}, "sites": [["Th", "4a", 0, 0, 0], ["As", "4b", 0.5, 0.5, 0.5]], "relaxed_in": "r²SCAN+rVV10", "starting_structure": "a measured one from the Crystallography Open Database", "slab": {"atoms": 14, "thickness_A": 14.8, "surface_cell": {"a": 4.24, "b": 5.99, "gamma": 90.0}}}, "values": {"surface_energy_J_per_m2": 1.7, "work_function_eV": 3.02, "tensile_surface_stress_averaged_over_directions_N_per_m": 1.3, "outer_atoms_move_out_from_slab_middle_A": {"Th": -0.21, "As": 0.05}}, "ground_state": {"method": "r²SCAN+rVV10", "program": "dft", "energy_above_hull_meV_per_atom": 0, "magnetic_order": "none"}, "notes_on_the_results": {"notes": ["Another cut of this face gives 1.53 J/m²."]}, "run_times": {"this_property": ["The learned potential PET-OMat, first guess at the structure, which DFT may not use (2 atoms): 7 s on 4 vCPUs (Intel Xeon).", "The learned potential PET-OMat, screening and relaxations of candidate slabs, 3 runs (at most 112 atoms): from 20 s (1 face) to 29 s (7 faces) on 16 vCPUs (AMD EPYC), summing to 69 s.", "r²SCAN+rVV10 relaxation in a fixed cell, 6 runs (cell with vacuum): from 10 s (8 atoms, 81 k-points, 4 steps) to 64 s (28 atoms, 35 k-points, 5 steps) on 16 vCPUs (AMD EPYC), summing to 2.6 min.", "r²SCAN+rVV10 single point, 7 runs: from 20 s (2 atoms, 3,211 k-points) to 83 s (4 atoms, 1,976 k-points) on 4 vCPUs (AMD EPYC), summing to 4.9 min.", "r²SCAN+rVV10 single point, 4 runs (cell with vacuum): from 20 s (14 atoms, 130 k-points) to 49 s (28 atoms, 70 k-points) on 16 vCPUs (AMD EPYC), summing to 2.4 min.", "Together these used 2.0 vCPU-hours.", "These runs were for 6 cuts of its faces together."]}}